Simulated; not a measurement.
{"formula": "K3Co2F7", "space_group": "C2", "property": "altermagnetism and spin splitting", "method": {"name": "r²SCAN+U (U = 2.3 eV on Co)", "program": "dft", "known_error": "Its classing of a given order agreed with a second analysis for all 137 antiferromagnets in our tests, so it is as sure as the calculated order and structure."}, "notes": ["The remaining notes are on the crystal's structure and ground state.", "In our tests on five chlorides and bromides, the gap in r²SCAN with a U was up to 1.5 eV too narrow. We have tested no fluoride, whose gap may be several eV too narrow.", "r²SCAN+U can choose the wrong magnetic order, or give one to a crystal that really has none.", "With a U, an order of the d orbitals can distort a crystal far more than it really does."], "values": {"is_altermagnet": false, "largest_spin_moment_within_a_sphere_μB": 2.62, "best_other_order_less_best_altermagnet_meV_per_magnetic_atom": -34}, "structure": {"cell": {"a": 21.519, "b": 4.065, "c": 4.065, "beta": 100.87}, "sites": [["K", "2a", 0, 0, 0], ["K", "4c", 0.1844, 0.0068, 0.1819], ["Co", "4c", 0.0967, 0.5039, 0.5972], ["F", "2b", 0, 0.5075, 0.5], ["F", "4c", 0.0951, 0.0037, 0.5958], ["F", "4c", 0.0951, 0.5034, 0.096], ["F", "4c", 0.1923, 0.5004, 0.6957]], "relaxed_in": "r²SCAN+U (U = 2.3 eV on Co)", "starting_structure": "a calculated one from the Materials Project"}, "ground_state": {"method": "r²SCAN+U", "program": "dft", "energy_above_hull_meV_per_atom": 0, "magnetic_order": "antiferromagnetic"}, "notes_on_the_results": {"notes": ["In the calculated order, spins are opposed in all of the Co–Co pairs at 4.07 Å and in all at 4.09 Å. The real crystal's pattern can be another.", "It isn't an altermagnet, since a translation takes one spin's atoms to the other's, which makes the two spins' bands the same at every k-point. Of the orders that were searched, the best altermagnet lies 34 meV per Co higher. That compares the best order of each sort on the structure and k-points of the search's rougher runs, and so leaves out what each gains by relaxing.", "The remaining notes are on the crystal's structure and ground state.", "The crystal's structure is within 0.1 Å of space group I4/mmm.", "The crystal's relaxation began in space group I4/mmm with 12 atoms in the primitive cell, and didn't keep that symmetry."]}}